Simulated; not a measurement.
{"material": "amorphous Ca₅₅Al₄₅", "nominal_atomic_percent": {"Al": 45.0, "Ca": 55.0}, "how_its_cells_were_made": "The learned potential PET-MAD-S 1.6 cooled 6 melts of about 100 atoms (starting temperature 1400 to 1600 K) at 16 to 18 K/ps, with its pressure corrected to DFT's, to 45% of their starting temperature, and then to 300 K in a few ps. VASP, in r²SCAN at one k-point, without spin, then relaxed each glass's atoms and volume at 0 K. So fast a quench leaves more disorder than a real glass has, and the composition may really crystallise or unmix.", "cell": "Number 1 of 6. One cell's values scatter about the glass's.", "atoms_in_the_cell": {"Al": 44, "Ca": 54}, "structure": {"method": "A learned potential's quench, relaxed in r²SCAN by VASP.", "cubic_cell_side_angstrom": 14.188, "positions_angstrom": {"Al": [[2.0, 2.66, 6.88], [9.47, 4.59, 6.05], [13.38, 14.12, 12.92], [13.43, 0.31, 1.36], [5.35, 12.36, 2.26], [13.01, 11.19, 5.27], [5.61, 10.9, 7.46], [9.69, 7.07, 12.62], [1.09, 10.45, 6.68], [3.46, 9.44, 7.63], [4.68, 2.38, 7.48], [13.22, 11.6, 8.04], [2.95, 0.11, 11.18], [3.24, 3.23, 1.86], [7.85, 11.41, 12.45], [11.33, 0.94, 11.47], [6.61, 2.79, 11.14], [11.79, 5.75, 6.15], [11.54, 5.17, 13.48], [3.66, 10.22, 2.29], [10.94, 4.45, 8.36], [13.42, 13.44, 3.8], [1.79, 7.87, 6.29], [4.14, 6.35, 10.53], [11.0, 9.59, 9.17], [10.23, 9.81, 11.76], [8.42, 5.38, 8.47], [7.48, 13.55, 3.39], [7.52, 8.79, 12.12], [4.88, 1.35, 12.43], [9.04, 0.52, 1.49], [11.45, 1.12, 3.16], [10.62, 10.89, 6.77], [7.37, 6.95, 0.02], [5.71, 4.05, 2.68], [7.73, 12.37, 0.89], [10.03, 6.52, 1.08], [4.42, 13.54, 7.07], [2.83, 0.73, 8.6], [4.8, 7.51, 12.82], [1.43, 12.66, 12.6], [5.89, 4.31, 9.04], [9.04, 7.76, 9.98], [11.6, 1.9, 8.96]], "Ca": [[12.37, 2.74, 5.98], [4.82, 9.73, 10.64], [8.05, 10.67, 9.35], [11.39, 13.84, 6.3], [2.25, 13.16, 1.97], [3.33, 4.45, 4.64], [6.14, 7.64, 8.22], [0.72, 2.06, 3.51], [4.59, 8.08, 4.89], [4.66, 12.58, 13.27], [13.26, 10.83, 11.25], [2.37, 11.9, 9.2], [11.39, 2.15, 0.16], [4.83, 4.34, 13.51], [2.25, 9.57, 13.62], [0.96, 9.3, 3.53], [10.52, 12.91, 9.58], [6.47, 4.58, 5.92], [10.62, 12.7, 13.54], [1.64, 6.11, 12.29], [8.41, 2.2, 8.28], [3.7, 11.51, 5.02], [3.2, 3.23, 10.38], [5.82, 13.92, 9.81], [7.05, 5.88, 11.31], [1.44, 8.3, 9.56], [0.21, 5.84, 4.63], [9.8, 3.8, 11.17], [11.37, 8.49, 3.68], [9.4, 7.88, 6.79], [13.55, 11.47, 0.92], [4.66, 1.08, 4.49], [8.12, 0.51, 12.47], [7.77, 6.51, 3.19], [9.41, 9.52, 0.61], [8.51, 2.23, 4.01], [14.13, 4.76, 8.25], [14.13, 0.27, 9.86], [12.64, 8.02, 14.1], [13.34, 3.36, 11.59], [3.75, 6.77, 1.64], [7.38, 10.41, 4.18], [8.27, 3.93, 0.41], [1.09, 13.73, 6.26], [12.03, 6.86, 10.53], [7.65, 13.1, 6.48], [10.43, 12.25, 3.24], [6.0, 9.65, 0.56], [5.86, 1.17, 1.24], [1.86, 1.62, 13.7], [12.96, 8.46, 7.06], [11.26, 4.6, 3.14], [3.29, 5.65, 7.77], [0.3, 4.71, 1.08]]}}, "density": {"method": "The volume that VASP's r²SCAN gave after the learned potential's quench.", "known_error": "Against 31 measured amorphous metals it was 3% high on average, and its root-mean-square error in a change was 9%.", "g_per_cm3": 1.95}, "resistivity": {"method": "Calculated by the Kubo–Greenwood formula, in r²SCAN without spin, by our plane-wave PAW DFT code, at 500 eV on a shifted 3×3×3 mesh. The formula's delta function is broadened to a half-width of 0.1 eV at 1/e of its height. The conductivity is averaged over the axes. The structure is VASP's relaxed one, with no thermal motion, so the temperature enters only by the Fermi function. Spin–orbit coupling, localisation beyond the cell, and a real sample's impurities, voids and surfaces are left out.", "known_error": "It narrowly missed our bar on 93 measured amorphous metals with under 40% of Mn, Fe and Co. It was about 10% low on average, and the root-mean-square error of the logarithm was 26% (32% among films), against 53% for one constant. By a split made afterwards, the 71 that are based on transition metals give 21% against 28%, with 83% of clearly different pairs in the right order, where our bar is 85%. All ten that measure over 300 µΩ cm came out at 0.4 to 0.7 of that. Only one of the 93 held nitrogen, and none was a boride or phosphide of an early transition metal.", "at_300_k_microohm_cm": 252.0, "at_other_broadenings_microohm_cm": {"0.05 eV": 262.0, "0.2 eV": 245.0, "0.4 eV": 226.0}, "notes_on_the_results": {"cautions": ["The ten checked alloys that were calculated at over 200 µΩ cm came out at 0.5 to 1.4 of their measured values, and mostly too low."]}}, "density_of_states": {"method": "Our sums over the same levels, in r²SCAN without spin, by our plane-wave PAW DFT code, each broadened by exp(−x²/s²) with s = 0.15 eV, and counting both spins.", "known_error": "It wasn't checked against measurements. A measured Sommerfeld coefficient is larger than the bare one, by the electrons' coupling to vibrations and spins.", "at_the_fermi_level_per_ev_and_atom": 0.58}, "run_times": ["r²SCAN ground state and Kubo–Greenwood sums in our DFT code (98 atoms): 242 s on 16 vCPUs (AMD EPYC)."]}